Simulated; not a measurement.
{"material": "amorphous Al₆₂Si₃₈ oxynitride with 43% N", "nominal_atomic_percent": {"Al": 25.93, "N": 25.02, "O": 33.16, "Si": 15.89}, "how_its_cells_were_made": "The learned potential PET-MAD-S 1.6 cooled 6 melts of about 98 atoms (starting temperature 3500 to 4100 K) at 77 to 91 K/ps, with its pressure corrected to DFT's, to 45% of their starting temperature, and then to 300 K in a few ps. VASP, in r²SCAN+rVV10 without spin, then relaxed each glass's atoms and volume at 0 K. Springs kept the hot anions from pairing. So fast a quench leaves more disorder than a real glass has, and the composition may really crystallise or unmix.", "cell": "Number 5 of 6. One cell's values scatter about the glass's.", "atoms_in_the_cell": {"Al": 25, "N": 25, "O": 32, "Si": 16}, "structure": {"method": "A learned potential's quench, last relaxed in r²SCAN+rVV10 by our DFT code.", "cubic_cell_side_angstrom": 10.265, "positions_angstrom": {"Al": [[7.44, 4.07, 7.94], [9.17, 0.32, 0.23], [9.3, 7.07, 4.13], [9.32, 1.22, 7.6], [5.44, 0.7, 4.28], [7.48, 8.12, 7.88], [1.04, 1.72, 9.31], [4.33, 8.31, 0.75], [9.69, 9.93, 2.87], [1.65, 7.11, 9.91], [3.51, 1.68, 2.75], [2.44, 7.55, 6.7], [7.43, 4.76, 5.43], [0.5, 2.45, 1.93], [9.66, 4.04, 3.95], [2.05, 5.78, 4.16], [6.33, 7.54, 4.51], [0.13, 3.93, 6.83], [8.84, 7.34, 0.77], [9.95, 8.55, 8.33], [7.84, 4.31, 0.57], [4.7, 3.2, 9.75], [7.6, 2.09, 3.04], [4.95, 8.97, 7.04], [3.54, 8.86, 4.43]], "N": [[9.23, 8.88, 4.25], [6.19, 4.73, 6.74], [6.52, 3.8, 9.58], [4.23, 8.99, 8.92], [2.12, 5.7, 2.26], [5.34, 1.48, 9.51], [6.49, 9.8, 7.9], [2.21, 0.61, 8.4], [9.72, 0.01, 8.84], [3.2, 9.29, 6.33], [9.84, 4.12, 2.11], [0.2, 6.11, 0.19], [3.55, 6.16, 7.27], [7.65, 2.1, 7.89], [4.21, 3.84, 1.19], [8.66, 9.23, 1.41], [1.89, 2.43, 3.15], [4.7, 6.55, 1.03], [6.57, 7.85, 2.74], [8.98, 8.2, 6.84], [1.1, 4.99, 7.98], [5.9, 9.34, 0.63], [2.32, 8.66, 0.38], [1.51, 8.04, 8.3], [5.19, 2.34, 3.32]], "O": [[5.9, 1.32, 5.83], [3.57, 3.66, 8.52], [2.77, 5.71, 9.88], [9.7, 6.86, 2.37], [7.04, 3.3, 1.83], [8.54, 7.72, 9.3], [5.85, 5.17, 2.94], [5.0, 6.55, 5.07], [7.76, 6.39, 4.74], [5.95, 7.39, 7.27], [3.16, 0.64, 1.36], [8.94, 4.32, 9.36], [8.74, 4.47, 6.68], [9.3, 1.47, 2.87], [5.51, 9.06, 5.1], [7.51, 6.04, 1.01], [2.33, 7.37, 4.89], [8.44, 0.52, 6.14], [0.16, 5.66, 4.44], [1.13, 9.66, 2.75], [0.58, 10.2, 6.2], [0.23, 2.45, 7.81], [3.76, 0.32, 3.97], [0.33, 3.17, 5.22], [2.44, 1.79, 5.88], [1.08, 3.39, 10.17], [6.86, 0.34, 3.07], [7.95, 1.55, 0.28], [0.43, 1.17, 0.68], [7.99, 3.48, 4.28], [3.53, 8.55, 2.59], [2.59, 4.35, 5.0]], "Si": [[2.8, 5.02, 8.26], [0.44, 5.59, 1.85], [6.97, 9.31, 1.94], [2.15, 0.39, 6.68], [6.95, 0.89, 6.91], [2.56, 9.34, 9.02], [3.46, 5.39, 1.17], [9.42, 9.41, 5.79], [2.41, 9.56, 1.85], [1.94, 2.87, 4.75], [6.12, 6.43, 1.92], [5.48, 10.08, 9.42], [6.9, 2.12, 9.47], [5.47, 3.65, 2.37], [0.28, 4.65, 9.47], [5.13, 6.0, 6.6]]}}, "density": {"method": "The volume that VASP's r²SCAN+rVV10 gave after the learned potential's quench.", "known_error": "It was 4% from the measured density (root mean square) in 45 oxide glasses and dense films.", "g_per_cm3": 3.05}, "thermal_conductivity": {"method": "Calculated by the harmonic theory of Allen and Feldman, in r²SCAN+rVV10 without spin, by our plane-wave PAW DFT code. That relaxed the cell's atoms again at its volume, to 0.003 eV/Å, and found its force constants by perturbation theory, at 500 eV and Γ. They were interpolated to 4×4×4 wavevectors, with the long-ranged forces of the Born charges. A mode's diffusivity sums its couplings to the others by the heat flux, and we gave that sum's delta function a Gaussian's standard deviation of 1.7 meV, which is four spacings of the lower half of the modes. The modes have Bose–Einstein statistics, and the structure is frozen at every temperature. Anharmonicity, the long free paths of sound waves, any electrons' heat and a film's interfaces are left out.", "known_error": "It usually reads low, and it failed its check on films. For about 55 bulk oxide glasses at room temperature, it gave a median 0.8 of the measured value, and 0.65 to 1.1 for eight in ten. About a quarter of those were measured as diffusivities, which we multiplied by our own heat capacities. For 19 oxide and nitride films the median was 0.8 too, but that range was 0.5 to 1.6, and it predicted the changes between one laboratory's films no better than assuming none. In–Zn and In–Ga–Zn oxides read 0.45 to 0.75, and no oxide of Hf or Zr could be checked. Other temperatures are nearly unchecked, and the cold values can be much lower still, as Si₃N₄'s was at 100 K.", "at_300_k_w_per_m_k": 1.32, "along_x_y_and_z_at_300_k_w_per_m_k": [1.3, 1.31, 1.35], "by_temperature_w_per_m_k": {"100 K": 0.479, "150 K": 0.78, "200 K": 1.01, "250 K": 1.19, "300 K": 1.32, "400 K": 1.49, "500 K": 1.6, "600 K": 1.66}}, "dielectric_response": {"method": "Perturbation theory in r²SCAN+rVV10 by our DFT code, on a shifted 2×2×2 mesh, with the ions' part from the harmonic modes at Γ. One soft mode can dominate that part in a cell.", "known_error": "These weren't themselves checked against measurements. In 356 oxide cells both constants were a median 2% above those of a method in VASP, whose static constant erred by about 25% against measured oxides. That one was 1.6 to 1.8 times too high for five of nine films with much La or Zr, and only 0.4 to 0.6 of the four highest measured constants, those of Nb₂O₅, SrTa₂O₆, LaLuO₃ and a bismuth borate.", "electronic_dielectric_constant": 3.32, "static_dielectric_constant": 10.1, "mean_born_charges_e": {"Al": 2.79, "N": -2.26, "O": -1.97, "Si": 3.11}}, "run_times": ["r²SCAN+rVV10 relaxation, perturbation theory with a field and Allen–Feldman sums in our DFT code (98 atoms): 358 s on 16 vCPUs (AMD EPYC)."]}